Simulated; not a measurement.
{"formula": "Rb3Sn2Br4Cl3", "space_group": "Imm2", "property": "relaxed structure and formation energy", "method": {"name": "r²SCAN+rVV10", "program": "dft"}, "notes": ["The values with spin–orbit coupling rest on a further run, with no atom moved. All the others leave it out.", "The hull is built from a list of measured and predicted phases of these elements, in the same method. Most of those were relaxed by a learned potential and then loosely by DFT, which in a few left the potential's cell as it was.", "A label such as Rb1 counts that element's sites, in the structure's order.", "The formation energy is relative to bcc Rb, grey Sn, solid Br₂ and Cl₂ molecules.", "Our list of phases has no other structure of this formula, so none was compared.", "The gap of a halide in r²SCAN+rVV10 is typically 25 to 35% too narrow, by our tests.", "With spin–orbit coupling a gap in r²SCAN+rVV10 is usually too narrow, so it needn't be nearer the real one than the gap without."], "caution": "Some of these results are doubtful; see the notes after them.", "structure": {"cell": {"a": 5.545, "b": 26.937, "c": 5.887}, "sites": [["Rb", "2a", 0, 0, 0], ["Rb", "4d", 0, 0.1743, 0.1488], ["Sn", "4d", 0, 0.3961, 0.1165], ["Br", "4d", 0, 0.2929, -0.0197], ["Br", "4d", 0, 0.4154, 0.6591], ["Cl", "2b", 0, 0.5, 0.1611], ["Cl", "4d", 0, 0.1024, 0.6378]], "relaxed_in": "r²SCAN+rVV10", "before_relaxation": {"source": "a calculated one from the Alexandria database", "space_group": "Imm2", "cell": {"a": 5.622, "b": 28.298, "c": 5.959}, "sites": [["Rb", "2a", 0, 0, 0], ["Rb", "4d", 0, 0.1785, 0.2002], ["Sn", "4d", 0, 0.3986, 0.1421], ["Br", "4d", 0, 0.2969, 0.074], ["Br", "4d", 0, 0.4068, 0.6581], ["Cl", "2b", 0, 0.5, 0.1694], ["Cl", "4d", 0, 0.1035, 0.6784]]}}, "values": {"formation_energy_eV_per_atom": -1.542, "energy_above_hull_meV_per_atom": 64, "cohesive_energy_eV_per_atom": 3.15, "band_gap_eV": 1.84, "gap_is_direct": true, "least_direct_gap_eV": 1.84, "density_g_per_cm3": 3.47, "volume_Å3_per_atom": 36.64, "magnetic_order": "none", "formation_energy_with_spin_orbit_eV_per_atom": -1.536, "band_gap_with_spin_orbit_eV": 1.65, "least_direct_gap_with_spin_orbit_eV": 1.65, "dimensions_of_bonding": 3, "is_polar": true, "nearest_neighbours_Å": {"Sn–Br": 2.74, "Sn–Cl": 2.78, "Rb–Br": 3.34, "Rb–Cl": 3.42}, "neighbours": {"Rb1": "4 Cl (2 at 3.42 and 2 at 3.49 Å) and 4 Br at 3.71 Å", "Rb2": "5 Br (1 at 3.34, 2 at 3.50 and 2 at 3.68 Å) and 2 Cl at 3.47 and 3.58 Å", "Sn": "3 Br (1 at 2.74, 1 at 2.89 and 1 at 3.24 Å) and 3 Cl (2 at 2.78 and 1 at 2.81 Å) [SnBr₃Cl₃ octahedron, uneven bonds, angles 75 to 115°]", "Br1": "1 Sn at 2.89 Å and 3 Rb (1 at 3.34 and 2 at 3.50 Å)", "Br2": "2 Sn at 2.74 and 3.24 Å (160° apart) and 4 Rb (2 at 3.68 and 2 at 3.71 Å)", "Cl1": "2 Sn at 2.81 Å (169° apart) and 2 Rb at 3.42 Å", "Cl2": "2 Sn at 2.78 Å (175° apart) and 3 Rb (1 at 3.47, 1 at 3.49 and 1 at 3.58 Å)"}, "lowest_mixture_of_other_formulas": [{"formula": "Rb4Sn3Br8Cl2", "space_group": "Cmc2_1", "share_of_atoms": 0.708, "formation_energy_eV_per_atom": -1.497, "structure_is_from": "OQMD"}, {"formula": "Rb3SnCl5", "space_group": "Pnma", "share_of_atoms": 0.188, "formation_energy_eV_per_atom": -1.968, "structure_is_by_analogy": true}, {"formula": "RbSnCl3", "space_group": "P2_1/c", "share_of_atoms": 0.104, "formation_energy_eV_per_atom": -1.691, "structure_is_by_analogy": true}], "energy_above_that_mixture_meV_per_atom": 64}, "notes_on_the_results": {"notes": ["DFT reaches this structure both by itself and after a learned potential has taken the relaxation's first steps. No distortion of lower symmetry was looked for, except any that an order of spins or orbitals brings, so the crystal may be unstable against one.", "The crystal's relaxation moved far from the starting structure.", "Through its 3 Br and 3 Cl, Sn shares corners with 5 Sn (Sn–Cl/Br–Sn 160 to 175°). That count leaves out Rb.", "No moments survive from a start with parallel spins.", "The band gap is direct, at the zone-boundary point k = (0.5, 0, 0.5). Here k is in the reciprocal axes of the conventional cell."], "on_the_method": {"known_error": "On compounds with a large volume per atom in our tests, it missed measured formation enthalpies by 0.06 eV per atom and volumes by 1.7% on average. Its competing phases and elements may have used any of our builds. Put on one zero, their energies agreed within 0.13 meV per atom in nine of ten, but about one magnetic run in fifty ended in another state."}}, "run_times": {"relaxation_and_ground_state": ["The learned potential PET-MAD, first guess at the structure, which DFT may not use (12 atoms): 9 s on 4 vCPUs (Intel Xeon).", "r²SCAN+rVV10 single point, 3 runs (12 atoms): from 10 s (24 k-points) to 36 s (25 k-points, spin-polarised) on 4 vCPUs (Intel Xeon), summing to 77 s.", "r²SCAN+rVV10 relaxation, 4 runs (12 atoms): from 17 s (24 k-points, 9 steps) to 29 s (25 k-points, 9 steps) on 16 vCPUs (Intel Xeon), summing to 91 s.", "r²SCAN+rVV10 single point with band energies (12 atoms, 25 k-points, bands at 47 k-points): 23 s on 16 vCPUs (Intel Xeon).", "r²SCAN+rVV10 single point with band energies (12 atoms, 25 k-points, bands at 9 k-points): 16 s on 4 vCPUs (Intel Xeon).", "r²SCAN+rVV10+SOC single point with band energies, 2 runs (12 atoms, 24 k-points): 25 s (bands at 8 k-points) and 13 min (with a search for the band edges over many further k-points) on 16 vCPUs (Intel Xeon).", "Together these used 4.2 vCPU-hours."]}}